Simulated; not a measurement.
{"formula": "Sr5Al2F16", "space_group": "Ccce", "property": "elastic stiffness", "method": {"name": "r²SCAN, from the stresses under small strains with the atoms relaxed, at 0 K", "program": "dft", "known_error": "In our tests of r²SCAN on semiconductors and insulators without moments, the bulk modulus was typically 6% from the measured one (167 crystals), and the shear modulus 4%, mostly too high (57)."}, "notes": ["The remaining notes are on the crystal's structure and ground state.", "The gap of a halide in r²SCAN is typically 25 to 35% too narrow, by our tests."], "caution": "Some of these results are doubtful; see the notes after them.", "values": {"bulk_modulus_GPa": null, "shear_modulus_GPa": null, "young_modulus_GPa": null, "poisson_ratio": null, "elastically_stable": null, "elastic_constants_GPa": null, "density_g_per_cm3": 4.03}, "structure": {"origin_choice": 2, "cell": {"a": 7.457, "b": 12.487, "c": 14.084}, "sites": [["Sr", "4a", 0, 0.25, 0.25], ["Sr", "8g", 0, 0.25, 0.5332], ["Sr", "8h", 0.25, 0, 0.1221], ["Al", "8h", 0.25, 0, 0.3711], ["F", "16i", 0.0494, 0.0838, 0.8715], ["F", "16i", 0.1479, 0.081, 0.4623], ["F", "16i", 0.164, 0.0841, 0.2792], ["F", "16i", 0.1907, 0.1979, 0.1038]], "relaxed_in": "r²SCAN", "starting_structure": "a measured one from the Crystallography Open Database"}, "ground_state": {"method": "r²SCAN", "program": "dft", "energy_above_hull_meV_per_atom": 0, "magnetic_order": "none"}, "notes_on_the_results": {"notes": ["A strain of about 1% moves atoms by up to 0.40 Å, too far for the stresses to be taken as linear in it, so there are no reliable elastic constants. The crystal is very soft along that motion, or unstable. Atoms of the site F2, counting that element's sites in the structure's order, move furthest, one of them roughly along [210], under the strain ε₁ = −1%, ε₄ = −1.5% (x along a and y in the plane of a and b).", "A linear fit to the stresses all the same gives, in GPa, C₁₁ = 91.8, C₁₂ = 39.6, C₁₃ = 23.0, C₂₂ = 144, C₂₃ = 50.9, C₃₃ = 121, C₄₄ = 21.7, C₅₅ = 17.7, C₆₆ = 34.8 (atoms relaxed under strains of about 1%, x along a and y in the plane of a and b). Hill's mean of those gives a bulk modulus of 62.6 GPa and a shear modulus of 29.2 GPa. These numbers may be far off, and don't count as results."]}, "run_times": {"this_property": ["r²SCAN relaxation in a fixed cell for the elastic constants, 6 runs (46 atoms, 32 k-points): from 40 s (5 steps) to 82 s (7 steps) on 16 vCPUs (AMD EPYC), summing to 5.9 min."]}}